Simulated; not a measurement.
{"formula": "YAg5", "space_group": "F-43m", "property": "optical response and colour of a metal", "method": {"name": "r²SCAN", "program": "dft", "known_error": "In our tests on 21 metals, its reflectance near 633 nm missed the measured one by 4 percentage points in the median, but by 19 to 28 in copper, TiN and AuAl₂, and in an earlier test by 38 in VN."}, "notes": ["The spectrum is that of independent particles, without local fields or spin–orbit coupling. The free electrons' damping isn't calculated, but taken as 0.1 eV. The transitions between bands are smeared by 0.1 eV, and their lifetimes, which would smooth peaks and dips, are left out.", "A reflectance is a flat surface's at normal incidence, and the colour is that of its mirror reflection in daylight. They and ε are means over polarisations. The film is free-standing and has that mean ε, and the sunlight is AM1.5G. The sphere is far smaller than the wavelength, and a value for a range is a mean over photon energy.", "r²SCAN puts the filled d bands of Ag too high, so any transitions from them begin too low, in a true metal by some tenths of an eV.", "The lowest plasmon is taken as the first energy at which ε₁ rises through zero with an ε₂ under 2, or under 5 if that zero is sharp. The strongest peak of energy loss can lie far higher. Over 8 eV ε₁ often grazes zero, so the plasmon can be many eV wide, and another zero could have counted. Its energy hasn't been tested against measurement."], "caution": "The crystal's structure or ground state is in some doubt; see the notes after the results.", "values": {"unscreened_plasma_energy_of_free_electrons_eV": 3.99, "lowest_plasmon_eV": 9.01, "interband_onset_eV": null, "reflectance_percent": {"450 nm": 52, "550 nm": 62, "633 nm": 67, "650 nm": 66}, "permittivity_at_633_nm": {"ε1": -11, "ε2": 15}, "interband_ε2": {"0.5 eV": 139, "0.75 eV": 70, "1 eV": 22, "1.25 eV": 15, "1.5 eV": 18, "2 eV": 14, "3 eV": 7.0, "5 eV": 4.0}, "plasmonic_quality_−ε1/ε2_at_633_nm": 0.73, "colour_CIELAB": {"L*": 83, "a*": 0, "b*": 10, "C*": 10}, "sunlight_absorbed_by_an_opaque_piece_percent": 33, "daylight_through_a_10_nm_film_percent": 35, "absorption_of_a_small_sphere_in_water_um2_per_um3": {"400 to 700 nm": 27, "700 to 1350 nm": 5.6}, "mean_interband_ε2_from_800_to_2500_nm": 43}, "structure": {"cell": {"a": 7.758}, "sites": [["Y", "4a", 0, 0, 0], ["Ag", "4c", 0.25, 0.25, 0.25], ["Ag", "16e", 0.6245, 0.6245, 0.6245]], "relaxed_in": "r²SCAN", "starting_structure": "a calculated one from the Alexandria database"}, "ground_state": {"method": "r²SCAN", "program": "dft", "energy_above_hull_meV_per_atom": 30, "magnetic_order": "none"}, "notes_on_the_results": {"notes": ["The mean ε₁ first rises through zero at 5.78 eV, but with an ε₂ of 3.8 that is too damped to count as a plasmon. With such a loss a zero counts only if its width is under a fifth of its energy, and this one's width is more than that energy. The lowest zero that is sharp, or has little loss, is the plasmon at 9.01 eV.", "Up to 8 eV, the mean ε₂ of the transitions between bands has a local peak of 4.6 at 6.6 eV. It is already over 1 at 0.3 eV, the lowest energy that is looked at, so no onset is given. A clear window, in which it stays under 1 just above the plasmon, is looked for only where the plasmon lies under 5 eV.", "The absorption of a small sphere of it in water has no strong, clear peak between 0.5 and 5 eV, but rises to 115 μm² per μm³ by 5 eV. The sphere's plasmon needs ε₁ near −3.5 and a small ε₂.", "The remaining notes are on the crystal's structure and ground state.", "Learned potentials relaxed some other structures of this formula and put them higher, and DFT didn't calculate them, so one may still be lower."]}, "run_times": {"this_property": ["r²SCAN single point with independent-particle optics (6 atoms, 8×8×8 k-mesh, 94 bands, k·p interpolation between the k-points): 38 s on 4 vCPUs (AMD EPYC)."]}}